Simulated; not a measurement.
{"series": "A free film of rock salt (Fm-3m) AlN with (110) faces, 10 layers of cations thick, in a 2×2 cell, at its crystal's own lattice, with n × (H2O taken up) on each face of the cell", "what_changes": "the number n", "about": "These values are gathered from the members' own records, and the series may have further members that aren't given here. A pair of members is compared in the methods that have both. The methods disagree on it if two put it in opposite orders, each by more than any stated margin, and it's otherwise too close to tell if one is within that margin. Signs are counted likewise. A percentage is null where the mean size is within the margin. Agreement between methods doesn't show that they're right.", "quantities": [{"quantity": "the mean surface energy of its two faces, against free H2O at 0 K, in J/m²", "methods_and_checks": ["Single points, in VASP unless another code is named, on r²SCAN+rVV10 structures that the learned potential PET-MAD searched, at 0 K with static nuclei. One-shot HSE06 is HSE06's energy and levels on r²SCAN+rVV10's orbitals, without self-consistency. r²SCAN+rVV10's adsorption energies of water, with no vibrations, against 10 heats measured on oxides' powders: 39% off on average (our mark is 25%), and 10 are too large in size; the changes between them are 59% off (mark 50%), and 26 of 33 go the right way. This missed our marks. r²SCAN+rVV10's adsorption energies of water and ammonia, with no vibrations, against 6 from thermal desorption off single faces of TiO2 and MgO: 24% off on average (our mark is 25%), and 5 are too large in size; the changes between them are 40% off (mark 50%), and 6 of 6 go the right way. This met our marks. r²SCAN+rVV10's surface energies with water, against 7 measured on powders: 62% off on average (our mark is 25%), and 0 are too large in size; the changes between them are 92% off (mark 50%), and 13 of 17 go the right way. This missed our marks. A search with twice the effort, from another seed, found a lower form, by over 0.02 J/m², in 3 of 34 films with an ending or moved ions that keep their phase. The largest gain was 0.09 J/m², or 8% of their mean surface energy. The records give the forms so found, but a film with no such start may have missed as much."], "members": [{"member": "n = 2", "r²SCAN+rVV10": 0.452, "r²SCAN": 0.266, "PBEsol": 0.372, "LDA": 0.278, "one-shot HSE06": 0.385}, {"member": "n = 5", "note": "Some of its molecules are on no cation, and its levels depend on how those are turned, so they aren't compared.", "r²SCAN+rVV10": -2.729, "r²SCAN": -2.773, "PBEsol": -2.45, "LDA": -2.921, "one-shot HSE06": -2.41}], "agreement": {"margin": 0.02, "all methods": {"on_each_member's_sign": {"agree": 2, "disagree": 0}, "on_each_pair's_order": {"agree": 1, "disagree": 0}}, "r²SCAN against r²SCAN+rVV10": {"on_each_member's_sign": {"agree": 2, "disagree": 0}, "on_each_pair's_order": {"agree": 1, "disagree": 0}, "mean_difference": -0.115, "mean_absolute_difference_as_percent_of_the_mean_size": 7.2, "mean_absolute_difference_in_changes_between_members_as_percent_of_their_mean_size": 4.5}, "PBEsol against r²SCAN+rVV10": {"on_each_member's_sign": {"agree": 2, "disagree": 0}, "on_each_pair's_order": {"agree": 1, "disagree": 0}, "mean_difference": 0.0995, "mean_absolute_difference_as_percent_of_the_mean_size": 11.3, "mean_absolute_difference_in_changes_between_members_as_percent_of_their_mean_size": 11.3}, "LDA against r²SCAN+rVV10": {"on_each_member's_sign": {"agree": 2, "disagree": 0}, "on_each_pair's_order": {"agree": 1, "disagree": 0}, "mean_difference": -0.183, "mean_absolute_difference_as_percent_of_the_mean_size": 11.5, "mean_absolute_difference_in_changes_between_members_as_percent_of_their_mean_size": 0.6}, "one-shot HSE06 against r²SCAN+rVV10": {"on_each_member's_sign": {"agree": 2, "disagree": 0}, "on_each_pair's_order": {"agree": 1, "disagree": 0}, "mean_difference": 0.126, "mean_absolute_difference_as_percent_of_the_mean_size": 12.1, "mean_absolute_difference_in_changes_between_members_as_percent_of_their_mean_size": 12.1}}}, {"quantity": "the film's energy over the compound's usual crystal, against free H2O at 0 K, in meV per cation", "methods_and_checks": ["Single points, in VASP unless another code is named, on r²SCAN+rVV10 structures that the learned potential PET-MAD searched, at 0 K with static nuclei. One-shot HSE06 is HSE06's energy and levels on r²SCAN+rVV10's orbitals, without self-consistency. r²SCAN+rVV10's adsorption energies of water, with no vibrations, against 10 heats measured on oxides' powders: 39% off on average (our mark is 25%), and 10 are too large in size; the changes between them are 59% off (mark 50%), and 26 of 33 go the right way. This missed our marks. r²SCAN+rVV10's adsorption energies of water and ammonia, with no vibrations, against 6 from thermal desorption off single faces of TiO2 and MgO: 24% off on average (our mark is 25%), and 5 are too large in size; the changes between them are 40% off (mark 50%), and 6 of 6 go the right way. This met our marks. r²SCAN+rVV10's surface energies with water, against 7 measured on powders: 62% off on average (our mark is 25%), and 0 are too large in size; the changes between them are 92% off (mark 50%), and 13 of 17 go the right way. This missed our marks. A search with twice the effort, from another seed, found a lower form, by over 0.02 J/m², in 3 of 34 films with an ending or moved ions that keep their phase. The largest gain was 0.09 J/m², or 8% of their mean surface energy. The records give the forms so found, but a film with no such start may have missed as much."], "members": [{"member": "n = 2", "r²SCAN+rVV10": 354.0, "r²SCAN": 369.2, "PBEsol": 260.5, "LDA": 227.9, "one-shot HSE06": 369.6}, {"member": "n = 5", "note": "Some of its molecules are on no cation, and its levels depend on how those are turned, so they aren't compared.", "r²SCAN+rVV10": -102.1, "r²SCAN": -66.5, "PBEsol": -144.0, "LDA": -230.6, "one-shot HSE06": -31.1}], "agreement": {"margin": 3.0, "all methods": {"on_each_member's_sign": {"agree": 2, "disagree": 0}, "on_each_pair's_order": {"agree": 1, "disagree": 0}}, "r²SCAN against r²SCAN+rVV10": {"on_each_member's_sign": {"agree": 2, "disagree": 0}, "on_each_pair's_order": {"agree": 1, "disagree": 0}, "mean_difference": 25.4, "mean_absolute_difference_as_percent_of_the_mean_size": 11.1, "mean_absolute_difference_in_changes_between_members_as_percent_of_their_mean_size": 4.5}, "PBEsol against r²SCAN+rVV10": {"on_each_member's_sign": {"agree": 2, "disagree": 0}, "on_each_pair's_order": {"agree": 1, "disagree": 0}, "mean_difference": -67.7, "mean_absolute_difference_as_percent_of_the_mean_size": 29.7, "mean_absolute_difference_in_changes_between_members_as_percent_of_their_mean_size": 11.3}, "LDA against r²SCAN+rVV10": {"on_each_member's_sign": {"agree": 2, "disagree": 0}, "on_each_pair's_order": {"agree": 1, "disagree": 0}, "mean_difference": -127.0, "mean_absolute_difference_as_percent_of_the_mean_size": 55.8, "mean_absolute_difference_in_changes_between_members_as_percent_of_their_mean_size": 0.5}, "one-shot HSE06 against r²SCAN+rVV10": {"on_each_member's_sign": {"agree": 2, "disagree": 0}, "on_each_pair's_order": {"agree": 1, "disagree": 0}, "mean_difference": 43.3, "mean_absolute_difference_as_percent_of_the_mean_size": 19.0, "mean_absolute_difference_in_changes_between_members_as_percent_of_their_mean_size": 12.1}}}, {"quantity": "the energy of the change from the bare film, against free H2O at 0 K, in eV for each (H2O taken up)", "methods_and_checks": ["Single points, in VASP unless another code is named, on r²SCAN+rVV10 structures that the learned potential PET-MAD searched, at 0 K with static nuclei. One-shot HSE06 is HSE06's energy and levels on r²SCAN+rVV10's orbitals, without self-consistency. r²SCAN+rVV10's adsorption energies of water, with no vibrations, against 10 heats measured on oxides' powders: 39% off on average (our mark is 25%), and 10 are too large in size; the changes between them are 59% off (mark 50%), and 26 of 33 go the right way. This missed our marks. r²SCAN+rVV10's adsorption energies of water and ammonia, with no vibrations, against 6 from thermal desorption off single faces of TiO2 and MgO: 24% off on average (our mark is 25%), and 5 are too large in size; the changes between them are 40% off (mark 50%), and 6 of 6 go the right way. This met our marks. r²SCAN+rVV10's surface energies with water, against 7 measured on powders: 62% off on average (our mark is 25%), and 0 are too large in size; the changes between them are 92% off (mark 50%), and 13 of 17 go the right way. This missed our marks. A search with twice the effort, from another seed, found a lower form, by over 0.02 J/m², in 3 of 34 films with an ending or moved ions that keep their phase. The largest gain was 0.09 J/m², or 8% of their mean surface energy. The records give the forms so found, but a film with no such start may have missed as much."], "members": [{"member": "n = 2", "r²SCAN+rVV10": -4.823, "r²SCAN": -4.705, "PBEsol": -4.377, "LDA": -4.75, "one-shot HSE06": -4.505}, {"member": "n = 5", "note": "Some of its molecules are on no cation, and its levels depend on how those are turned, so they aren't compared.", "r²SCAN+rVV10": -3.753, "r²SCAN": -3.625, "PBEsol": -3.369, "LDA": -3.734, "one-shot HSE06": -3.405}], "agreement": {"margin": 0.03, "all methods": {"on_each_member's_sign": {"agree": 2, "disagree": 0}, "on_each_pair's_order": {"agree": 1, "disagree": 0}}, "r²SCAN against r²SCAN+rVV10": {"on_each_member's_sign": {"agree": 2, "disagree": 0}, "on_each_pair's_order": {"agree": 1, "disagree": 0}, "mean_difference": 0.123, "mean_absolute_difference_as_percent_of_the_mean_size": 2.9, "mean_absolute_difference_in_changes_between_members_as_percent_of_their_mean_size": 0.9}, "PBEsol against r²SCAN+rVV10": {"on_each_member's_sign": {"agree": 2, "disagree": 0}, "on_each_pair's_order": {"agree": 1, "disagree": 0}, "mean_difference": 0.415, "mean_absolute_difference_as_percent_of_the_mean_size": 9.7, "mean_absolute_difference_in_changes_between_members_as_percent_of_their_mean_size": 5.8}, "LDA against r²SCAN+rVV10": {"on_each_member's_sign": {"agree": 2, "disagree": 0}, "on_each_pair's_order": {"agree": 1, "disagree": 0}, "mean_difference": 0.046, "mean_absolute_difference_as_percent_of_the_mean_size": 1.1, "mean_absolute_difference_in_changes_between_members_as_percent_of_their_mean_size": 5.0}, "one-shot HSE06 against r²SCAN+rVV10": {"on_each_member's_sign": {"agree": 2, "disagree": 0}, "on_each_pair's_order": {"agree": 1, "disagree": 0}, "mean_difference": 0.333, "mean_absolute_difference_as_percent_of_the_mean_size": 7.8, "mean_absolute_difference_in_changes_between_members_as_percent_of_their_mean_size": 2.8}}}, {"quantity": "the mean surface stress, in N/m", "methods_and_checks": ["Single points, in VASP unless another code is named, on r²SCAN+rVV10 structures that the learned potential PET-MAD searched, at 0 K with static nuclei. One-shot HSE06 is HSE06's energy and levels on r²SCAN+rVV10's orbitals, without self-consistency. It hasn't been checked against measurements. A search with twice the effort, from another seed, found a lower form, by over 0.02 J/m², in 3 of 34 films with an ending or moved ions that keep their phase. The largest gain was 0.09 J/m², or 8% of their mean surface energy. The records give the forms so found, but a film with no such start may have missed as much."], "members": [{"member": "n = 2", "r²SCAN+rVV10": 0.23}, {"member": "n = 5", "note": "Some of its molecules are on no cation, and its levels depend on how those are turned, so they aren't compared.", "r²SCAN+rVV10": 0.69}]}]}